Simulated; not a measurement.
{"formula": "SrCaZr2O6", "space_group": "Cmmm", "property": "Seebeck coefficient against doping and temperature", "of": {"carriers": "holes"}, "method": {"name": "Boltzmann equation at a constant relaxation time, on r²SCAN's bands with spin–orbit coupling", "program": "The DFT code and BoltzTraP2 26.3.1", "known_error": "In our only tests with gaps over 1 eV in r²SCAN, on three oxides and TiCoSb, whose gaps reach 2.2 eV, it fell short of all 14 measured coefficients, typically by a third."}, "notes": ["BoltzTraP2 interpolated the bands from 265 k-points that symmetry leaves distinct, and misses further points near the edges by about 2 meV.", "Each mass is that of one parabolic band with as many holes and the same conductivity or Seebeck coefficient.", "The values without an axis are for grains of all orientations side by side.", "While one sign of carrier conducts, the coefficient depends on how the relaxation time changes with energy, and not on its length. The second set of values has scattering in proportion to the density of states, which in doped crystals missed measurements by more, nearly always falling short, and sometimes had the wrong sign.", "Doping only moves the Fermi level in the static crystal's bands, which is crude at 10²¹ per cm³. Phonon drag and polarons are left out, and whether the crystal can be so doped or so heated isn't calculated.", "The remaining notes are on the crystal's structure and ground state.", "The gap in r²SCAN is typically 20 to 30% too narrow, by our tests."], "caution": "Some of these results are doubtful; see the notes after them.", "values": {"net_doping_per_cm3": [1e+18, 1e+19, 1e+20, 1e+21], "seebeck_coefficient_microvolt_per_K": {"300 K": [643, 446, 259, 123], "600 K": [785, 587, 391, 214], "900 K": [857, 658, 461, 271]}, "seebeck_coefficient_with_scattering_by_density_of_states_microvolt_per_K": {"300 K": [539, 343, 165, 34], "600 K": [667, 469, 275, 104], "900 K": [748, 550, 353, 169]}, "seebeck_coefficient_by_axis_microvolt_per_K": {"a": {"300 K": [698, 501, 311, 162], "600 K": [825, 627, 430, 240], "900 K": [871, 673, 475, 279]}, "b": {"300 K": [642, 445, 264, 142], "600 K": [809, 611, 416, 239], "900 K": [878, 680, 483, 291]}, "c": {"300 K": [622, 425, 235, 83], "600 K": [737, 539, 344, 167], "900 K": [820, 622, 425, 240]}}, "conductivity_over_relaxation_time_1e18_per_ohm_m_s": {"300 K": [0.018, 0.18, 1.7, 16], "600 K": [0.014, 0.14, 1.4, 12], "900 K": [0.011, 0.11, 1.1, 10]}, "conductivity_over_relaxation_time_by_axis_1e18_per_ohm_m_s": {"a": {"300 K": [0.011, 0.11, 1.2, 15], "600 K": [0.013, 0.13, 1.3, 13], "900 K": [0.011, 0.11, 1.1, 11]}, "b": {"300 K": [0.013, 0.13, 1.3, 12], "600 K": [0.012, 0.12, 1.1, 11], "900 K": [0.01, 0.1, 1.0, 9.8]}, "c": {"300 K": [0.029, 0.29, 2.8, 20], "600 K": [0.017, 0.17, 1.6, 13], "900 K": [0.011, 0.11, 1.0, 9.3]}}, "fermi_level_below_the_valence_band_top_eV": {"300 K": [-0.12, -0.06, 0.01, 0.11], "600 K": [-0.32, -0.2, -0.08, 0.06], "900 K": [-0.55, -0.38, -0.2, -0.01]}, "conductivity_mass_in_electron_masses": {"300 K": [1.6, 1.6, 1.6, 1.8], "600 K": [2.1, 2.1, 2.1, 2.3], "900 K": [2.6, 2.6, 2.6, 2.8]}, "seebeck_mass_in_electron_masses": {"300 K": [3.2, 3.2, 3.4, 4.7], "600 K": [4.8, 4.8, 4.9, 5.4], "900 K": [5.6, 5.6, 5.6, 5.8]}, "highest_power_factor_over_relaxation_time_1e10_W_per_m_K2_s": {"300 K": 24, "600 K": 57, "900 K": 74}, "doping_at_that_power_factor_per_cm3": {"300 K": 1e+21, "600 K": 1e+21, "900 K": 1e+21}, "seebeck_coefficient_at_that_power_factor_microvolt_per_K": {"300 K": 123, "600 K": 214, "900 K": 271}, "gap_of_these_bands_eV": 3.82}, "structure": {"cell": {"a": 8.048, "b": 8.118, "c": 4.16}, "sites": [["Sr", "2a", 0, 0, 0], ["Ca", "2b", 0.5, 0, 0], ["Zr", "4f", 0.25, 0.25, 0.5], ["O", "4e", 0.25, 0.25, 0], ["O", "4h", 0.3187, 0, 0.5], ["O", "4j", 0, 0.1853, 0.5]], "relaxed_in": "r²SCAN", "starting_structure": "a calculated one from the Alexandria database"}, "ground_state": {"method": "r²SCAN", "program": "dft", "energy_above_hull_meV_per_atom": 56, "magnetic_order": "none"}, "notes_on_the_results": {"notes": ["The bands have a gap of 3.82 eV, against a gap of 3.84 eV without spin–orbit coupling.", "Within 0.3 eV of their top, the valence bands have maxima at the zone-boundary point k = (0, 0, 0.5) (one valley), at the zone-boundary point k = (0, 0, 0.5) (one valley, 0.02 eV lower), at Γ (one valley, 0.07 eV lower), at Γ (one valley, 0.12 eV lower) and further off at other points. Here k is in the reciprocal axes of the conventional cell. Valleys with a barrier of under 15 meV between them count as one.", "The highest power factor is sought among the dopings of 10¹⁷ to 10²¹ per cm³ that give the coefficient the carriers' own sign, and leave the Fermi level within 0.5 eV of the gap. At 300, 600 and 900 K it is still rising at one of those limits."]}, "run_times": {"this_property": ["r²SCAN+SOC single point with band energies, 3 runs (10 atoms, 64 k-points): from 24 s (bands at 63 k-points) to 40 s (bands at 76 k-points) on 16 vCPUs (Intel Xeon), summing to 1.7 min.", "BoltzTraP2, band interpolation and Boltzmann transport (10 atoms, 12 bands, 265 irreducible k-points): 7 s on 4 vCPUs (Intel Xeon).", "BoltzTraP2, band interpolation and search for valleys (10 atoms, 12 bands, 265 irreducible k-points): 3 s on 4 vCPUs (Intel Xeon).", "Together these used 28 vCPU-minutes."]}}